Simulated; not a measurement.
{"reaction": "NH2Cl → NHCl + H", "what": "Loss of H from chloroamine as a radical, in the gas", "about": "Each species is calculated as one uncharged molecule in vacuum, in its lowest form found, whatever its form in a real solid, liquid or vapour. Molecules are chosen to fill series, and some have never been made.", "series": ["Loss of H from MH2Cl as a radical, in the gas", "Loss of H from NH2Z as a radical, in the gas", "Loss of H from NHₙCl₃₋ₙ as a radical, in the gas"], "method": {"program": "The DFT code, in Gaussian basis sets, with all electrons and scalar relativity (X2C).", "structures": "Shapes, conformers and spins were searched with the learned potential OrbMol-v2. The lowest few of each spin were then relaxed in PBE0-D3(BJ), which also gave the harmonic vibrations. That used x2c-TZVPPall on C and H, and the energies' basis on other atoms.", "energies": "Single points on those structures, each with a search for lower electronic states, in x2c-TZVPPall (quadruple zeta from K on) with added diffuse functions, and with no counterpoise correction. Open shells are unrestricted, and so is a singlet where that lowers it. Each species has the spin that is lowest in ωB97M-V, which is the main method. ωB97M(2) is a double hybrid.", "CCSD(T)": "On restricted Hartree–Fock orbitals, in x2c-TZVPPall, plus MP2's change on going to x2c-QZVPPall with added diffuse functions. Hf to Hg instead have cc-pwCVTZ-PP and cc-pwCVQZ-PP, with core potentials. The valence is correlated, with any shells just under it, and the rest is frozen. It isn't extrapolated to a complete basis.", "thermal_terms": "An ideal gas at 1 bar, of rigid rotors with PBE0-D3(BJ)'s unscaled harmonic vibrations. The entropy of modes under about 100 cm⁻¹ is damped by Grimme's formula. Only one conformer counts, so entropies and free energies of floppy molecules are rough. All the methods share these terms, and the spin–orbit shift.", "charges_and_bond_orders": "Intrinsic charges and spin populations come from the DFT code's own form of intrinsic atomic orbitals, and bond orders are Wiberg–Mayer indices in similar orbitals.", "spin_orbit_coupling": "Only degenerate radicals' first-order lowering is counted, from their PBE0 orbitals, or for a free atom from the DFT code's built-in PBE atom."}, "check_against_measurements": "This reaction counts as unchecked, as the check had too few cases like it. On 36 measured main-group bond enthalpies (nearly all to H, halogens or alkyls, and none of them to Ga or In), ωB97M-V is off by a mean of 10 kJ/mol (3.1%), and passes the marks that were set beforehand.", "check_of_the_search": "Of 139 random reactions that were searched again, with 2.5 times the effort and other random starts, 0 of 263 species and 2 of 32 saddles came out over 4 kJ/mol lower. The largest fall in a barrier was 41 kJ/mol (13%). The reaction enthalpies moved by a mean of 0.1 kJ/mol (0.04%). That leaves out 1 whose repeat hadn't ended.", "products_less_reactants": {"enthalpy_at_298_K_kJ_per_mol": {"ωB97M-V": 384.0, "PBE0-D3(BJ)": 367.8, "r²SCAN-D4": 360.7, "ωB97M(2)": 384.4, "CCSD(T)": 383.0}, "agreement": "The 5 values agree on its sign. They span 24 kJ/mol, or 6% of ωB97M-V's.", "its_parts_kJ_per_mol": {"ωB97M-V electronic energy": 415.0, "spin–orbit shift": 0.0, "PBE0-D3(BJ) zero-point energy": -37.0, "heating to 298 K": 6.0}, "PBE0-D3(BJ)_entropy_at_298_K_J_per_mol_K": 115, "ωB97M-V_Gibbs_energy_at_1_bar_kJ_per_mol": {"298 K": 350, "500 K": 325, "700 K": 300}, "D3(BJ)_dispersion's_part_of_PBE0's_value_kJ_per_mol": 1.0}, "the_broken_bond_in_PBE0-D3(BJ)": {"ligand": "H", "distances_Å": {"N–H": 1.015}, "bond_order": 0.88, "relaxed_force_constant_N_per_m": 685, "ligand's_intrinsic_charge_e": 0.33, "ligand's_Bader_charge_e": 0.39, "electronic_energy_to_part_the_unrelaxed_fragments_kJ_per_mol": 404, "their_relaxation_afterwards_kJ_per_mol": {"the rest": -6, "the ligand": 0}}, "ceilings_on_the_rate": {"method": "A rough ceiling, as no path was searched: the equilibrium constant, times the rate at which the two products would rejoin if every collision of hard spheres 5 Å across did so, and at most kT/h. A barrier to rejoining, a change of spin or the need to line up makes the real rate lower, perhaps by powers of ten. It's the forward rate alone, in the high-pressure limit, so a small molecule at a reactor's pressure can be far slower, and a surface far faster. The rates aren't checked against measurements, and an error of 10 kJ/mol changes one 8-fold at 300 °C. The methods share their entropies, whose error can be tenfold too, and isn't in the spread.", "200 °C": {"log10_of_the_rate_per_s": {"ωB97M-V": -25.7, "PBE0-D3(BJ)": -23.9, "r²SCAN-D4": -23.1, "ωB97M(2)": -25.7, "CCSD(T)": -25.6}, "spread_across_methods_in_powers_of_ten": 2.6, "in_ωB97M-V": {"set_by": "the products' parting", "ΔH_kJ_per_mol": 387, "log10_of_the_prefactor_of_exp(−ΔH/RT)_per_s": 17.0}}, "300 °C": {"log10_of_the_rate_per_s": {"ωB97M-V": -18.3, "PBE0-D3(BJ)": -16.8, "r²SCAN-D4": -16.2, "ωB97M(2)": -18.3, "CCSD(T)": -18.2}, "spread_across_methods_in_powers_of_ten": 2.2, "in_ωB97M-V": {"set_by": "the products' parting", "ΔH_kJ_per_mol": 388, "log10_of_the_prefactor_of_exp(−ΔH/RT)_per_s": 17.1}}, "400 °C": {"log10_of_the_rate_per_s": {"ωB97M-V": -13.0, "PBE0-D3(BJ)": -11.8, "r²SCAN-D4": -11.2, "ωB97M(2)": -13.1, "CCSD(T)": -13.0}, "spread_across_methods_in_powers_of_ten": 1.8, "in_ωB97M-V": {"set_by": "the products' parting", "ΔH_kJ_per_mol": 389, "log10_of_the_prefactor_of_exp(−ΔH/RT)_per_s": 17.2}}}, "species": [{"species": "NH2Cl", "name": "chloroamine", "formula": "H2ClN", "spin": "singlet", "starts_relaxed": {"by the learned potential": 16, "by DFT, until clearly higher": 3}, "in_PBE0-D3(BJ)": {"bonds_to_the_centre": [{"ligand": "H", "count": 2, "distances_Å": {"N–H": 1.015}, "bond_order": 0.88, "relaxed_force_constant_N_per_m": 685, "ligand's_intrinsic_charge_e": 0.33}, {"ligand": "Cl", "count": 1, "distances_Å": {"N–Cl": 1.734}, "bond_order": 1.01, "relaxed_force_constant_N_per_m": 320, "ligand's_intrinsic_charge_e": 0.02}], "angles_degrees": {"Cl–N–H": [105], "H–N–H": [106]}, "centre's_charge_e": {"intrinsic": -0.68, "Bader": -0.77}, "dipole_moment_D": 1.95, "highest_filled_level_eV": -7.53, "orbital_gap_eV": 6.61, "zero_point_energy_kJ_per_mol": 69.8, "entropy_at_298_K_J_per_mol_K": 240, "strongest_harmonic_infrared_bands_[cm⁻¹,km/mol]": [[724, 4], [1061, 62], [1602, 20], [3496, 6], [3592, 20]], "atoms_Å": "N 0.000 0.000 0.000; H -0.576 -0.836 -0.003; H -0.643 0.785 -0.039; Cl 0.667 0.063 1.599"}}, {"species": "NHCl", "name": "chlorohydridonitrogen", "formula": "HClN", "spin": "doublet", "⟨S²⟩_in_ωB97M-V": 0.755, "starts_relaxed": {"by the learned potential": 8, "by DFT, until clearly higher": 3}, "in_PBE0-D3(BJ)": {"bonds_to_the_centre": [{"ligand": "H", "count": 1, "distances_Å": {"N–H": 1.027}, "bond_order": 0.88, "relaxed_force_constant_N_per_m": 642, "ligand's_intrinsic_charge_e": 0.32}, {"ligand": "Cl", "count": 1, "distances_Å": {"N–Cl": 1.664}, "bond_order": 1.3, "relaxed_force_constant_N_per_m": 375, "ligand's_intrinsic_charge_e": 0.17}], "angles_degrees": {"Cl–N–H": [103]}, "centre's_charge_e": {"intrinsic": -0.49, "Bader": -0.47}, "centre's_intrinsic_spin_population": 0.87, "dipole_moment_D": 1.42, "highest_filled_level_eV": -8.06, "orbital_gap_eV": 4.89, "zero_point_energy_kJ_per_mol": 32.8, "entropy_at_298_K_J_per_mol_K": 241, "strongest_harmonic_infrared_bands_[cm⁻¹,km/mol]": [[794, 19], [1288, 24], [3406, 2]], "atoms_Å": "N 0.000 0.000 0.000; H -0.314 -0.132 0.969; Cl 1.390 -0.911 -0.074"}}, {"species": "H", "name": "hydrogen atom", "formula": "H", "smiles": "[H]", "spin": "doublet", "⟨S²⟩_in_ωB97M-V": 0.75}], "run_times": ["search over shapes, conformers and spins, with the learned potential OrbMol-v2, 2 runs (3 to 4 atoms): 10 to 11 s each on 4 vCPUs (AMD EPYC).", "PBE0-D3(BJ) relaxations and vibrations, in the DFT code, 3 runs (1 to 4 atoms): 4 to 33 s each on 4 vCPUs (AMD EPYC, Intel Xeon).", "single points in four functionals, with PBE0's charges and bond orders, in the DFT code, 3 runs (1 to 4 atoms): 7 to 20 s each on 4 vCPUs (AMD EPYC, Intel Xeon).", "CCSD(T) in a triple-zeta basis, and MP2 in a quadruple-zeta one, in the DFT code, 3 runs (1 to 4 atoms): 2 to 8 s each on 4 vCPUs (AMD EPYC).", "PBE0-D3(BJ) single points of the two unrelaxed fragments, in the DFT code (3 atoms): 4 s on 4 vCPUs (AMD EPYC)."]}